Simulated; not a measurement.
{"formula": "GeVMoO6", "space_group": "Pc", "property": "electric field gradients and quadrupole couplings", "method": {"name": "r²SCAN+U (U = 1 eV on V and 2.7 eV on Mo)", "program": "dft", "known_error": "In our tests on 74 crystals, none a known magnet or with a U, 83 quadrupole couplings lay typically 10% from the measured ones, but small ones can be far off, and in four salts with nearly degenerate d orbitals Fe's Mössbauer splittings were mostly 1.6 to 3 times too large."}, "notes": ["The gradients are for atoms at rest. Vzz is the tensor's principal value of largest size. A coupling is the size of eQVzz/h, for the isotope's tabulated quadrupole moment Q (Stone, IAEA, INDC(NDS)-0833, 2021). A site's number counts its element's sites in the structure's order.", "The gradients are those of the magnetic state, whose order, uneven filling of the orbitals or slight distortion can give a site a gradient or an asymmetry that the structure's symmetry forbids. Where it makes a site's atoms differ, the largest is given. An NQR line leaves out the hyperfine field of that order, which would split it.", "The remaining notes are on the crystal's structure and ground state.", "The gap in r²SCAN+U may be too narrow, but a U on Mo or W can also open a gap in a crystal that is really a metal.", "r²SCAN+U can choose the wrong magnetic order, or give one to a crystal that really has none.", "A U can give moments to a compound with one d electron that really has none, as it does the metal SrVO₃, and VO₂, whose ions really pair.", "With a U, an order of the d orbitals can distort a crystal far more than it really does."], "caution": "Some of these results are doubtful; see the notes after them.", "structure": {"cell": {"a": 4.525, "b": 4.526, "c": 10.027, "beta": 116.26}, "sites": [["Ge", "2a", 0, 0.2483, 0], ["V", "2a", 0.3226, 0.2549, 0.3331], ["Mo", "2a", 0.6647, 0.2516, 0.6645], ["O", "2a", 0.0475, 0.4571, 0.843], ["O", "2a", 0.2899, 0.0378, 0.4919], ["O", "2a", 0.3537, 0.4352, 0.1621], ["O", "2a", 0.6463, 0.0575, 0.8391], ["O", "2a", 0.7045, 0.4502, 0.4959], ["O", "2a", 0.9787, 0.0583, 0.1631]], "relaxed_in": "r²SCAN+U (U = 1 eV on V and 2.7 eV on Mo)", "starting_structure": "a calculated one from the Alexandria database"}, "values": {"sites": {"Ge": {"Vzz_1e21_V_per_m2": 2.9, "asymmetry": 0.41, "isotope": "73Ge", "quadrupole_coupling_size_MHz": 13.7, "highest_NQR_line_MHz": 2.26}, "V": {"Vzz_1e21_V_per_m2": 7.84, "asymmetry": 0.22, "Vzz_axis": "towards a neighbouring O", "isotope": "51V", "quadrupole_coupling_size_MHz": 9.86, "highest_NQR_line_MHz": 2.1}, "Mo": {"Vzz_1e21_V_per_m2": -9.98, "asymmetry": 0.23, "isotope": "95Mo", "quadrupole_coupling_size_MHz": 5.31, "highest_NQR_line_MHz": 1.58}, "O1": {"Vzz_1e21_V_per_m2": -5.54, "asymmetry": 0.7, "isotope": "17O", "quadrupole_coupling_size_MHz": 3.43, "highest_NQR_line_MHz": 0.953}, "O2": {"Vzz_1e21_V_per_m2": -7.24, "asymmetry": 0.98, "isotope": "17O", "quadrupole_coupling_size_MHz": 4.48, "highest_NQR_line_MHz": 1.19}, "O3": {"Vzz_1e21_V_per_m2": -5.01, "asymmetry": 0.85, "isotope": "17O", "quadrupole_coupling_size_MHz": 3.1, "highest_NQR_line_MHz": 0.84}, "O4": {"Vzz_1e21_V_per_m2": -5.57, "asymmetry": 0.92, "isotope": "17O", "quadrupole_coupling_size_MHz": 3.45, "highest_NQR_line_MHz": 0.925}, "O5": {"Vzz_1e21_V_per_m2": 6.23, "asymmetry": 0.61, "isotope": "17O", "quadrupole_coupling_size_MHz": 3.86, "highest_NQR_line_MHz": 1.09}, "O6": {"Vzz_1e21_V_per_m2": -5.14, "asymmetry": 0.84, "isotope": "17O", "quadrupole_coupling_size_MHz": 3.18, "highest_NQR_line_MHz": 0.864}}}, "ground_state": {"method": "r²SCAN+U", "program": "dft", "energy_above_hull_meV_per_atom": 16, "magnetic_order": "antiferromagnetic"}, "notes_on_the_results": {"notes": ["By Löwdin's projections, V's d orbitals hold 3.13 electrons, and dxy + dx²−y² − (dxz + dyz)/2 − dz² is +0.56, with z along the axis of Vzz. These counts move charge from anions to cations, so they compare only between sites with like neighbours, and to about 0.03 electron. A positive imbalance makes Vzz more positive, but uneven p orbitals, which aren't counted, often outweigh it.", "Where the asymmetry is near 1, Vzz's sign and axis say little.", "The remaining notes are on the crystal's structure and ground state.", "The crystal's relaxation began in space group P4_2nm with 18 atoms in the primitive cell, and didn't keep that symmetry.", "The electrons with a U may settle in several states, and this is the lowest that a search found in this cell."]}, "run_times": {"this_property": ["r²SCAN+U single point with electric field gradients (18 atoms, 192 k-points, spin-polarised): 82 s on 16 vCPUs (AMD EPYC).", "r²SCAN+U single point (18 atoms, 192 k-points, spin-polarised): 75 s on 16 vCPUs (AMD EPYC).", "Together these used 42 vCPU-minutes."]}}